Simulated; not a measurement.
{"formula": "BiCu2O4", "space_group": "I4_1/a", "property": "band gap", "method": {"name": "HSE06, without phonons or spin–orbit coupling", "program": "dft", "known_error": "In our tests on nine magnetic oxides of copper, HSE06's gap was always wider than the measured one, by 1.4 eV on average."}, "notes": ["Spin–orbit coupling, which is left out, may narrow or close this gap.", "In our tests on 266 insulators with bismuth, it took 0.45 eV off the gap in the median, and up to 1.7.", "HSE06's band edges were sought on its k-mesh, at points where the ground state's bands lie at or near their edges, and where its own levels pointed to a narrower gap. So a place that symmetry doesn't fix is usually taken from those bands, and is only rough.", "HSE06 with spin–orbit coupling isn't set up here for magnets.", "Coordinates of k are in the reciprocal axes of the conventional cell.", "The remaining notes are on the crystal's structure and ground state.", "The ground state's two gaps alone don't show whether spin–orbit coupling has inverted the bands.", "r²SCAN can choose the wrong magnetic order, or give one to a crystal that really has none."], "caution": "The crystal's structure or ground state is in some doubt; see the notes after the results.", "values": {"band_gap_eV": 1.43, "gap_type": "direct", "valence_top_at": "near k = (0.38, 0.15, 0.43)", "conduction_bottom_at": "near k = (0.38, 0.15, 0.43)", "least_direct_gap_eV": 1.43, "band_gap_with_spin_orbit_eV": null, "sizes_of_the_largest_moments_within_atomic_spheres_μB": {"Cu": 0.7}}, "structure": {"origin_choice": 2, "cell": {"a": 5.782, "c": 9.705}, "sites": [["Bi", "4a", 0, 0.25, 0.125], ["Cu", "8d", 0, 0, 0.5], ["O", "16f", 0.1434, 0.0293, 0.3254]], "relaxed_in": "r²SCAN", "starting_structure": "a calculated one, made by putting other elements into a structure from the Materials Project or the Crystallography Open Database and relaxing it with the learned potential PET-OMat"}, "ground_state": {"method": "r²SCAN", "program": "dft", "energy_above_hull_meV_per_atom": 0, "band_gap_eV": 0.28, "band_gap_with_spin_orbit_eV": 0.26, "magnetic_order": "antiferromagnetic"}, "notes_on_the_results": {"notes": ["The remaining notes are on the crystal's structure and ground state.", "In its magnetic order, a distortion strains the crystal by up to 1.6% and shifts atoms by up to 0.05 Å, which is averaged out in the structure that is given."]}, "run_times": {"this_property": ["HSE06 single point with band energies, 4 runs (14 atoms, 48 k-points, spin-polarised): from 3.0 min (bands at 5 k-points) to 8.6 min (bands at 17 k-points) on 16 vCPUs (AMD EPYC), summing to 24 min."]}}